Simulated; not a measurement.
{"material": "amorphous Ge₂₇S₂₈Te₂₄Se₂₁", "family": "infrared chalcogenide glasses", "design": {"base": "Ge", "second": "Te", "second_percent": 24, "third": "S", "third_percent": 28, "fourth": "Se", "fourth_percent": 21}, "nominal_atomic_percent": {"Ge": 27.0, "S": 28.0, "Se": 21.0, "Te": 24.0}, "method": "One cell of this glass, which learned potentials quenched from the melt and DFT then relaxed. One cell's values scatter about the glass's. The melts were cooled under a load, which was chosen to bring six trial glasses near their measured densities. So fast a quench leaves more disorder than a real glass has, and the composition may really crystallise or unmix. VASP then calculated the cells in r²SCAN+rVV10 at one k-point, without spin. A cell counts as relaxed if no force is over 0.15 eV/Å. A learned potential proposes how the ions follow a strain or a field, and directions in which it slides are pinned. That can leave one cell's modulus a fifth too high. The moduli are Voigt's averages, an upper bound. Neighbours are counted within 0.4 Å of the sum of their covalent radii but not across four-membered rings, and their means are over the atoms. The mean bond length averages each kind of bond's median. The formation energy is from the elements' crystals and molecules, whose runs had their own cutoff and k-meshes, with no correction. The electrons' responses are plain r²SCAN's. The spectrum is of independent electrons on a finer mesh, with the empty bands raised by HSE06's shift. Tauc's line is fitted where α is 100,000 to 400,000 per cm. The index is at 1550 nm, from that spectrum alone. The index leaves out the defects' absorption, below the Tauc gap or under 0.25 eV in r²SCAN. A nearly gapless cell's index can be a fifth from the others'.", "check_against_measurements": {"summary": "Against measurements on chalcogenide films and glasses, this method's mean error, and its root-mean-square error in a change, were: density 3% low and 4% (32 cases, and 1 with no value); Young's modulus 14% low and 20% (32 cases); index 7% high and 11% (18 cases); dielectric constant κ 4% high and 24% (8 cases, and 2 with no value); Tauc gap 22% low and 29% (27 cases). Over amorphous materials of all sorts, they were 1% high and 2% for 50 bond lengths, and 1% high and 13% for 53 coordination numbers. Between like materials the Tauc gap did no better than predicting no change. There were too few cases to judge dielectric constant κ. No formation energy or thermal conductivity was compared.", "properties": {"density": {"bar": "met", "least_change_taken_as_resolved": "10%"}, "Young's modulus": {"bar": "missed, with an error in a change of 20%, against a bar of 13% and 44% for predicting no change", "least_change_taken_as_resolved": "22%"}, "refractive index": {"bar": "missed, with an error in a change of 11%, against a bar of 3.5% and 22% for predicting no change", "least_change_taken_as_resolved": "13%"}, "mean bond length": {"bar": "missed, with an error in a change of 2.7% among films, against a bar of 2% and 22% for predicting no change", "least_change_taken_as_resolved": "4%"}, "mean coordination number": {"bar": "missed, with an error in a change of 13% (15% among films), against a bar of 10% and 69% for predicting no change", "least_change_taken_as_resolved": "17%"}}, "failed": {"Tauc gap, between like materials": "an error in a change of 29%, against a bar of 9% and 24% for predicting no change"}}, "atoms_in_the_cell": {"Ge": 27, "S": 28, "Se": 21, "Te": 24}, "density_g_per_cm3": 4.043, "youngs_modulus_gpa": 16.434, "mean_coordination": 2.58, "mean_bond_length_angstrom": 2.405, "formation_energy_ev_per_atom": -0.158, "bulk_modulus_gpa": 12.835, "shear_modulus_gpa": 6.386, "failures": [], "structure_from_the_learned_potential": {"cubic_cell_side_angstrom": 14.515, "positions_angstrom": {"Ge": [[9.645, 1.022, 5.991], [5.74, 11.201, 14.092], [6.713, 14.263, 10.272], [14.37, 10.089, 13.832], [8.353, 12.073, 1.65], [4.997, 12.378, 7.893], [0.83, 0.738, 9.668], [13.707, 13.003, 0.902], [1.572, 0.922, 2.042], [10.41, 13.269, 4.339], [13.492, 3.078, 3.557], [11.204, 5.673, 13.272], [12.066, 4.046, 1.06], [11.183, 10.612, 0.155], [13.95, 6.041, 5.251], [11.775, 0.664, 9.212], [3.6, 1.342, 10.429], [10.684, 6.027, 9.876], [5.031, 2.586, 1.667], [1.679, 7.118, 11.573], [2.867, 4.921, 10.228], [4.67, 13.363, 2.105], [13.842, 12.619, 8.373], [2.129, 11.865, 6.753], [11.965, 8.78, 11.767], [0.984, 7.402, 3.06], [14.179, 5.935, 8.909]], "S": [[3.597, 7.038, 10.406], [12.937, 9.448, 0.899], [13.313, 7.504, 3.688], [9.667, 10.267, 1.76], [12.12, 3.64, 13.402], [11.745, 0.978, 11.435], [0.165, 13.256, 10.341], [0.87, 11.962, 14.331], [13.581, 10.321, 11.766], [14.151, 4.324, 1.82], [1.678, 1.651, 11.539], [0.212, 7.787, 10.036], [11.635, 0.465, 5.112], [2.704, 0.82, 8.459], [12.816, 4.138, 5.392], [4.1, 12.475, 5.825], [11.845, 12.682, 14.173], [9.534, 5.689, 11.809], [12.501, 4.728, 9.847], [1.551, 5.828, 4.594], [7.717, 12.294, 14.029], [4.186, 12.715, 0.037], [11.674, 13.13, 8.381], [0.559, 13.505, 6.711], [1.51, 4.943, 12.028], [8.714, 13.47, 5.79], [13.364, 7.031, 7.146], [12.89, 6.987, 12.693]], "Se": [[13.739, 12.762, 3.236], [9.62, 13.976, 2.197], [3.028, 11.578, 8.954], [7.815, 1.538, 11.45], [6.124, 0.663, 2.533], [10.689, 5.987, 1.056], [2.981, 2.121, 0.565], [13.873, 10.303, 8.171], [1.052, 6.521, 0.774], [13.668, 1.889, 8.484], [6.447, 3.299, 14.356], [10.075, 9.646, 12.85], [5.966, 0.074, 8.04], [4.689, 14.073, 11.524], [11.461, 2.319, 2.541], [2.505, 13.481, 3.068], [14.327, 0.734, 0.443], [1.501, 4.55, 8.297], [0.821, 1.757, 4.156], [9.194, 5.281, 8.187], [11.009, 8.37, 9.628]], "Te": [[5.768, 9.189, 1.246], [2.345, 9.546, 3.215], [7.035, 10.799, 8.269], [4.923, 10.4, 11.775], [8.779, 7.525, 4.124], [8.365, 12.272, 10.276], [7.534, 7.291, 8.192], [2.015, 8.519, 13.936], [5.016, 3.514, 10.288], [4.232, 2.988, 5.538], [4.947, 4.529, 3.403], [11.866, 11.065, 4.248], [9.714, 0.097, 12.391], [6.867, 8.474, 11.703], [5.331, 7.147, 13.633], [6.587, 7.003, 5.66], [11.377, 10.041, 6.887], [6.703, 3.26, 6.779], [0.905, 9.832, 5.714], [6.283, 11.545, 3.228], [7.192, 5.615, 0.513], [8.955, 10.021, 5.269], [8.431, 2.919, 4.662], [9.655, 1.858, 8.409]]}}, "structure_relaxed_by_dft": {"cubic_cell_side_angstrom": 14.601, "positions_angstrom": {"Ge": [[9.784, 1.087, 5.945], [6.013, 11.144, 14.12], [6.84, 14.474, 10.164], [14.406, 10.217, 13.985], [8.487, 12.221, 1.726], [5.051, 12.634, 7.796], [0.837, 0.721, 9.661], [13.731, 13.161, 0.894], [1.606, 0.837, 1.897], [10.649, 13.297, 4.443], [13.788, 3.025, 3.64], [11.398, 5.651, 13.435], [12.311, 4.0, 1.118], [11.213, 10.736, 0.245], [14.097, 6.07, 5.313], [11.833, 0.591, 9.126], [3.638, 1.345, 10.399], [10.821, 6.158, 10.031], [5.021, 2.542, 1.534], [1.604, 7.14, 11.821], [2.817, 4.966, 10.343], [4.751, 13.398, 1.914], [14.009, 12.66, 8.275], [2.221, 12.055, 6.718], [11.996, 8.833, 11.975], [0.837, 7.454, 2.996], [14.273, 6.042, 8.982]], "S": [[3.536, 7.067, 10.625], [12.988, 9.597, 0.983], [13.284, 7.394, 3.712], [9.756, 10.392, 1.912], [12.422, 3.662, 13.523], [11.807, 0.939, 11.355], [0.176, 13.308, 10.289], [0.796, 12.134, 14.333], [13.58, 10.4, 11.924], [14.416, 4.27, 1.88], [1.716, 1.597, 11.537], [0.196, 7.847, 10.18], [11.806, 0.524, 5.143], [2.706, 0.844, 8.428], [13.216, 4.038, 5.551], [4.119, 12.778, 5.739], [11.85, 12.791, 14.256], [9.741, 5.689, 11.97], [12.593, 4.807, 9.889], [1.616, 6.075, 4.622], [7.907, 12.398, 14.165], [4.349, 12.594, 14.457], [11.815, 13.109, 8.296], [0.595, 13.648, 6.656], [1.439, 4.904, 12.115], [8.903, 13.619, 5.863], [13.462, 7.116, 7.174], [13.011, 7.069, 12.875]], "Se": [[13.8, 13.015, 3.173], [9.75, 14.096, 2.316], [3.152, 11.722, 8.895], [7.938, 1.624, 11.409], [6.165, 0.641, 2.367], [10.849, 5.882, 1.128], [3.027, 1.982, 0.38], [14.373, 10.338, 8.206], [0.978, 6.475, 0.778], [13.737, 1.873, 8.518], [6.393, 3.323, 14.318], [10.083, 9.648, 13.068], [6.012, 0.257, 7.963], [4.843, 14.188, 11.455], [11.736, 2.289, 2.636], [2.523, 13.409, 2.785], [14.428, 0.775, 0.32], [1.485, 4.625, 8.376], [1.046, 1.668, 4.085], [9.047, 5.756, 8.559], [11.285, 8.482, 9.743]], "Te": [[5.875, 9.309, 1.394], [1.966, 9.685, 2.737], [7.265, 11.226, 7.926], [5.335, 10.215, 11.771], [7.27, 6.707, 5.336], [8.532, 12.511, 10.13], [8.025, 8.256, 8.819], [1.926, 8.612, 14.248], [4.979, 3.568, 10.297], [4.338, 2.811, 5.417], [4.645, 4.437, 3.262], [12.105, 11.146, 4.65], [9.767, 0.122, 12.318], [6.869, 7.94, 11.756], [5.299, 7.14, 14.1], [5.721, 7.457, 7.506], [10.392, 9.773, 6.405], [6.797, 3.521, 6.53], [0.92, 9.994, 5.86], [6.355, 11.71, 3.244], [7.254, 5.513, 0.585], [8.382, 9.099, 4.595], [8.642, 2.986, 4.556], [9.857, 2.044, 8.316]]}}, "run_times": ["melt and quench on a learned NEP in LAMMPS, and an anneal on PET-MAD-S 1.6, 6 runs (100 atoms): 1,032 to 1,595 s each on 4 vCPUs (AMD EPYC).", "r²SCAN+rVV10 relaxation in VASP, 6 runs (100 atoms): 429 to 2,620 s each on 16 vCPUs (AMD EPYC, Intel Xeon).", "r²SCAN response to a field in VASP, 3 runs (100 atoms): 2,627 to 3,498 s each on 16 vCPUs (AMD EPYC).", "r²SCAN+rVV10 force constants in VASP, 3 runs (100 atoms): 672 to 1,426 s each on 16 vCPUs (AMD EPYC).", "r²SCAN+rVV10 elastic constants in VASP, 6 runs (100 atoms): 1,003 to 1,670 s each on 16 vCPUs (AMD EPYC).", "HSE06 levels in VASP, 4 runs (100 atoms): 185 to 414 s each on 16 vCPUs (AMD EPYC).", "r²SCAN optical spectrum in VASP, 4 runs (100 atoms): 540 to 724 s each on 16 vCPUs (AMD EPYC).", "r²SCAN response to a field in VASP, with no result: 8,017 s on 16 vCPUs (AMD EPYC)."]}